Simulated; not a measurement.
{"formula": "NaCuBr4", "space_group": "P2_1/c", "property": "orbital make-up of the electronic states", "method": {"name": "r²SCAN+rVV10, with Löwdin's projections of the states", "program": "our DFT code", "known_error": "In our tests on 61 crystals, our DFT code and VASP agreed within 0.05 eV on a centre and 1 point on a share nine times in ten, but another choice of orbitals often changes a share by 10 to 60% of itself, and typically moves a centre by 0.1 eV, or by 0.3 for an early metal's d and 0.7 for a metal's p."}, "notes": ["Our DFT code projects the states on free atoms' orbitals, made orthogonal by Löwdin's method, and our own script averages over energy, so counts and shares are approximate.", "A shell's centre is the mean energy of the middle 80% of its filled states, over all its element's atoms, and its marks are the means around their 10% and 90% points. Its count includes its share of the bonds, so a formally empty shell has one too.", "Energies are from the valence-band top, and states are counted down to −12 eV, or −17 for Br 4p. A shell may have gaps between its marks, so its centre is a mean and needn't be a level. Weight in a distant band can pull a mark far out, and the centre too.", "The shares of the highest filled and the lowest empty state are means over any states that are degenerate with them. Those within 0.3 eV can differ, since a flatter band nearby can outweigh that state.", "The rest of the states lies in shells that aren't named, such as most elements' outer s, or in no orbital, as between the atoms. Most metals' empty p shells aren't projected on, so their neighbours' counts and shares take in part of that weight.", "These states are calculated without spin–orbit coupling, which would split Br 4p."], "caution": "The crystal's structure or ground state is in some doubt; see the notes after the results.", "values": {"filled_shells": {"Cu 3d": {"electrons_per_atom": 9.4, "centre_eV": -2.82, "lower_mark_eV": -4.0, "upper_mark_eV": -1.4}, "Br 4p": {"electrons_per_atom": 5.4, "centre_eV": -1.79, "lower_mark_eV": -3.9, "upper_mark_eV": -0.4}}, "shares_within_0.3_eV_of_the_valence_band_top_percent": {"Br 4p": 97, "Cu 3d": 2, "the rest": 1}, "shares_within_0.3_eV_of_the_conduction_band_bottom_percent": {"Br 4p": 72, "Cu 3d": 25, "the rest": 2}, "shares_of_the_highest_filled_state_percent": {"Br 4p": 98, "Cu 3d": 1, "the rest": 1}, "shares_of_the_lowest_empty_state_percent": {"Br 4p": 69, "Cu 3d": 28, "the rest": 3}}, "structure": {"cell": {"a": 6.859, "b": 4.154, "c": 12.874, "beta": 119.04}, "sites": [["Na", "2a", 0, 0, 0], ["Cu", "2d", 0.5, 0, 0.5], ["Br", "4e", 0.2153, 0.1745, 0.858], ["Br", "4e", 0.3298, 0.0077, 0.6184]], "relaxed_in": "r²SCAN+rVV10", "starting_structure": "a calculated one from the Alexandria database"}, "ground_state": {"method": "r²SCAN+rVV10", "program": "our DFT code", "energy_above_hull_meV_per_atom": 64, "magnetic_order": "none"}, "notes_on_the_results": {"notes": ["The remaining notes are on the crystal's structure and ground state.", "In r²SCAN+rVV10, a gap as narrow as this crystal's is often half the real one, or less."]}, "run_times": {"this_property": ["Our DFT code, r²SCAN+rVV10 single point with density of states (12 atoms, 105 k-points, 520-point k-mesh for the density of states): 35 s on 16 vCPUs (Intel Xeon)."]}}